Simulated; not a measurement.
{"formula": "Ba8Au3N", "space_group": "C222", "property": "Bader charges", "method": {"name": "r²SCAN, with Bader's analysis of the density", "program": "our DFT code", "known_error": "In our tests on over 100 crystals, our DFT code's and VASP's mean charges of an element differed by 0.01 e in the median, and by about 0.3 e at most, in perchlorates, where our DFT code's match a calculation with all the electrons."}, "notes": ["Sites are numbered by element in the order of the structure's list, and are given only where an element's atoms differ by 0.05 e or more.", "A Bader charge is not an oxidation state: in a salt it's usually smaller, and in an alloy it also counts how the atoms share the space.", "Our own script averages the atoms' charges, and gives any maximum of the density on a bond between two like atoms of a non-metal or metalloid to those atoms.", "Electrons between the atoms, as in an electride, count as an atom's unless the density has a maximum there.", "The values leave out spin–orbit coupling."], "structure": {"cell": {"a": 9.142, "b": 13.134, "c": 9.175}, "sites": [["Ba", "4g", 0, 0.2484, 0], ["Ba", "4h", 0, 0.214, 0.5], ["Ba", "8l", 0.2168, 0.0016, 0.7169], ["Au", "2a", 0, 0, 0], ["Au", "4k", 0.25, 0.25, 0.7455], ["N", "2d", 0, 0, 0.5]], "relaxed_in": "r²SCAN", "starting_structure": "a calculated one from the Alexandria database"}, "values": {"mean_charges_e": {"Ba": 0.87, "Au": -1.7, "N": -1.88}, "charges_of_unlike_sites_e": {"Ba1": 0.89, "Ba2": 0.78, "Ba3": 0.91}, "mean_basin_volumes_Å3": {"Ba": 46.6, "Au": 51.9, "N": 21.8}}, "ground_state": {"method": "r²SCAN", "program": "our DFT code", "energy_above_hull_meV_per_atom": 40, "magnetic_order": "none"}, "run_times": {"this_property": ["Our DFT code, r²SCAN single point with Bader charges (12 atoms, 192 k-points): 30 s on 16 vCPUs (AMD EPYC)."]}}